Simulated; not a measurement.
{"formula": "Hf3Zr3GaBi2", "space_group": "P-62m", "property": "relaxed structure and formation energy", "method": {"name": "r²SCAN", "program": "our DFT code", "known_error": "On compounds other than oxides and halides in our tests, it missed measured formation enthalpies by 0.06 eV per atom and volumes by 1.6% on average. Its competing phases and elements may have used any of our builds. Put on one zero, their energies agreed within 0.13 meV per atom in nine of ten, but about one magnetic run in fifty ended in another state."}, "notes": ["A learned potential took the relaxation's first steps, and DFT finished it. No distortion of lower symmetry was looked for, except any that an order of spins or orbitals brings, so the crystal may be unstable against one.", "The hull is built from a list of measured and predicted phases of these elements, in the same method. Most of those were relaxed by a learned potential and then loosely by DFT, which in a few left the potential's cell as it was.", "In our tests the cohesive energies of 22 transition metals missed by 0.4 eV per atom on average, and a compound carries its elements' errors in proportion.", "Without spin–orbit coupling, which lowers free atoms of Tl, Pb, Bi and Po, the cohesive energy is too high.", "The states at the Fermi level are averaged over about 0.1 eV.", "Our list of phases has no other structure of this formula, so none was compared."], "structure": {"cell": {"a": 7.627, "c": 3.993}, "sites": [["Hf", "3f", 0.2356, 0, 0], ["Zr", "3g", 0.606, 0, 0.5], ["Ga", "1b", 0, 0, 0.5], ["Bi", "2c", "1/3", "2/3", 0]], "relaxed_in": "r²SCAN", "before_relaxation": {"source": "a calculated one from the Open Quantum Materials Database", "space_group": "P-62m", "cell": {"a": 7.679, "c": 3.973}, "sites": [["Hf", "3f", 0.2369, 0, 0], ["Zr", "3g", 0.6065, 0, 0.5], ["Ga", "1b", 0, 0, 0.5], ["Bi", "2c", "1/3", "2/3", 0]]}}, "values": {"formation_energy_eV_per_atom": -0.479, "energy_above_hull_meV_per_atom": 0, "cohesive_energy_eV_per_atom": 5.32, "band_gap_eV": 0.0, "states_at_fermi_level_per_eV_per_atom": 0.32, "unenhanced_sommerfeld_coefficient_mJ_per_K2_per_mol_of_atoms": 0.75, "density_g_per_cm3": 10.7, "volume_Å3_per_atom": 22.35, "magnetic_order": "none", "formation_energy_with_spin_orbit_eV_per_atom": -0.46, "band_gap_with_spin_orbit_eV": 0.0, "states_at_fermi_level_with_spin_orbit_per_eV_per_atom": 0.31, "dimensions_of_bonding": 3, "is_polar": false, "nearest_neighbours_Å": {"Hf–Ga": 2.69, "Hf–Bi": 2.99, "Zr–Ga": 3.01}, "neighbours": {"Hf": "2 Ga at 2.69 Å (96° apart), 2 Bi at 2.99 Å, 2 Hf at 3.11 Å and 6 Zr (4 at 3.29 and 2 at 3.46 Å)", "Zr": "1 Ga at 3.01 Å, 4 Bi at 3.08 Å and 6 Hf (4 at 3.29 and 2 at 3.46 Å)", "Ga": "6 Hf at 2.69 Å and 3 Zr at 3.01 Å", "Bi": "3 Hf at 2.99 Å and 6 Zr at 3.08 Å"}, "shortest_distances_of_other_pairs_Å": {"Zr–Zr": 3.99, "Ga–Ga": 3.99, "Bi–Bi": 3.99}, "lowest_mixture_of_other_formulas": [{"formula": "Zr5GaBi3", "space_group": "P6_3/mcm", "share_of_atoms": 0.6, "formation_energy_eV_per_atom": -0.586, "structure_is_by_analogy": true}, {"formula": "Hf", "share_of_atoms": 0.2}, {"formula": "Hf2Ga", "space_group": "I4/mcm", "share_of_atoms": 0.1, "formation_energy_eV_per_atom": -0.466, "structure_is_from": "the Materials Project"}, {"formula": "Hf6GaBi2", "space_group": "P-62m", "share_of_atoms": 0.1, "formation_energy_eV_per_atom": -0.335, "structure_is_from": "Alexandria"}], "energy_above_that_mixture_meV_per_atom": -48}, "notes_on_the_results": {"notes": ["The values with spin–orbit coupling rest on a further run, with no atom moved. All the others leave it out. In our tests on six compounds, our DFT code and VASP differed by 0.01 eV per atom on average in the coupling's effect on the formation energy. The coupling's change in the states at the Fermi level is only rough, above all near a band's edge, since its tetrahedra aren't corrected for the bands' curvature.", "The formation energy is relative to hcp Hf, ω-Zr (lower in r²SCAN than its usual form), α-Ga and rhombohedral Bi.", "The relaxed crystal is itself among the listed phases, one from OQMD.", "No lower state came from starting with parallel spins."]}, "run_times": {"relaxation_and_ground_state": ["The learned potential PET-MAD, first guess at the structure, which DFT may not use (9 atoms): 17 s on 4 vCPUs (AMD EPYC).", "Our DFT code, r²SCAN single point, 5 runs (9 atoms): from 13 s (225 k-points, light settings) to 31 s (225 k-points, spin-polarised, light settings) on 4 vCPUs, summing to 99 s.", "Our DFT code, r²SCAN relaxation (9 atoms, 250 k-points, 5 steps): 22 s on 4 vCPUs (AMD EPYC).", "Our DFT code, r²SCAN single point with band energies (9 atoms, 250 k-points, bands at 128 k-points): 13 s on 16 vCPUs (AMD EPYC).", "Our DFT code, r²SCAN single point with density of states (9 atoms, 128 k-points, 1,024-point k-mesh for the density of states): 23 s on 4 vCPUs (AMD EPYC).", "Our DFT code, r²SCAN+SOC single point with density of states (9 atoms, 128 k-points, 1,024-point k-mesh for the density of states): 24 s on 16 vCPUs (AMD EPYC).", "Together these used 21 vCPU-minutes."]}}